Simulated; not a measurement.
{"stack_from_the_bottom_up": "Cu(111) | 4 atomic planes of Re(0001) | Cu(111)", "subject": "The electrical resistance and the adhesion of a thin crystalline layer between two conductors, as at the floor of a via in a chip's wiring.", "series": ["Conductors on both sides of 4 atomic planes of Re(0001) (what changes is the conductor, and with it the match of the lattices)", "Liners between two crystals of Cu(111) (what changes is the liner, which is one sheet, a film of about 1 nm, or a few such films)"], "method": {"structure": "Plane-wave PAW r²SCAN in our DFT code, at 0 K, with a smooth cutoff centred on 450 eV and no spin–orbit coupling. The slab has 212 atoms and 88 Å², with vacuum beyond it and a dipole correction. Its crystals share one plane lattice, at which each bulk was relaxed along the normal. Each lead's outer planes keep that bulk's spacing, and the upper ones move as one block. The rest was relaxed with 12 k-points in the plane and 0.2 eV of Gaussian smearing, without spin.", "search": "The learned potentials PET-MAD-XS and PET-MAD proposed forms, in 360 relaxations and short anneals. Those varied each crystal's translation and twin, and the number of each lead's atoms at its face (by whole formula units), which come from or go to its bulk. 2 of 2 independent searches ended within 0.01 J/m² of PET-MAD's lowest. r²SCAN relaxed 6 forms, and the lowest that kept both leads' crystals whole is given. The faces, their terminations and orientation, and the repeat were chosen, and not searched. The interfaces were kept sharp, so mixing and reaction weren't tried.", "resistance": "Landauer transmission at zero bias between two semi-infinite perfect crystals, from plane-wave PAW DFT in our DFT code, in r²SCAN, PBEsol and LAK (the meta-GGA of Lebeda, Aschebrock and Kümmel), all on one structure. The junction's potential comes from a slab of 372 atoms, with about 15 Å or more of each crystal, k-points that span 38 Å or more, a Gaussian smearing of 0.1 eV and no search for lower electronic states. Each crystal's potential comes from a bulk run of its own. The plane waves fade out smoothly around 450 eV in r²SCAN, 360 eV in PBEsol and 570 eV in LAK. The conductance per area, G, is averaged over the electrons' energies at 300 K, with the atoms at rest, and is summed over 74 inequivalent k-points in r²SCAN, on a fixed mesh of 12×12. With G₁ and G₂ the perfect crystals' ballistic conductances, the specific resistance is 1/G − (1/G₁ + 1/G₂)/2, a formula that takes the arriving electrons' directions to be randomised. 1 fΩ m² is 10⁻¹⁵ Ω m².", "adhesion": "The work of adhesion parts two materials. A bare lead is left with a perfect, pure face, for which any atoms come from or go to its bulk, and a film stays on its other side. The stack has the same layers from both ends, so only its upper side was parted. Each half keeps the stack's plane lattice, and was shaken and relaxed by r²SCAN, with no search for reconstructions. The energies are single points with 22 k-points and 0.15 eV of smearing, extrapolated to none, each with a search for lower electronic states, which tries other magnetic orders in r²SCAN only. PBEsol and RPBE use r²SCAN's structures, scaled evenly to their own mean volume of the two leads."}, "checks_and_errors": {"resistance": "This method missed its lab check. On sharp joins of 27 pairs of elemental metals, the main method differed from the resistances measured in cold, mostly sputtered multilayers by a factor of 1.8 on average, with 16 too high, and several off by over threefold. A magnet counted by a quarter of the sum of its two spins' resistances. Without the 4 pairs that mix most in those samples the mean factor was 1.6. Where two pairs' measurements differ by over 75%, it ordered them rightly 83% of the time. Through a layer of h-BN it was many orders of magnitude under the one measurement, whose transferred sheet may not have been in clean contact. We found no usable measurement for a conducting liner, a residue or a compound's join. As a second code, SIESTA with TBtrans repeated 88 of our smaller junctions in PBEsol, on the same structures and by the same formula. Of those, 53 had a liner or residue, and 81 were drawn at random. It gave no result on 2 more. It hadn't finished 2 more. Our DFT code's whole resistance differed from SIESTA's by a median 1.9%, and by at most 17%.", "adhesion": "Works of adhesion missed our lab check, on 12 similar pairs, nearly all with Cu. Clean cells at 0 K differed from the measurements, most of which were made hot, by 99% of their size on average (10 too high).", "our_tests_of_these_stacks": "In 12 stacks, longer leads with refined k-points moved the resistance by under 4%, but by 9% through graphene. In eight, denser k-points moved the work by under 1%. Relaxing 4 Å more of each lead moved the work by up to 3%, and the resistance by up to 4% in six joins and by 5, 9 and 21% through three crystalline films. In 11 such stacks drawn at random, a search of twice the effort from another seed found a form over 0.01 J/m² lower once, by 0.08 J/m². The match matters more: Mo(001) | TiN(001) | Mo(001) had about three times the resistance and twice the adhesion with Mo[100] along TiN[110], atom for atom, as with their cube axes aligned, at 8:9 cells.", "limits": "The film has no vacancies or grain boundaries, and its atoms are at rest, so it lacks a real film's own resistivity, and its resistance needn't rise with its thickness. A real liner is often amorphous, off its formula or oxidised. A small repeat has no widely spaced misfit dislocations, and fixes the crystals' orientation and strain."}, "layers_in_r²SCAN": {"lower Cu": {"crystal": "fcc", "surface_cells": 16, "principal_strains_in_the_plane_percent": [-0.6, -0.6], "strain_along_the_normal_percent": 0.4}, "Re": {"crystal": "hcp", "surface_cells": 13, "principal_strains_in_the_plane_percent": [1.1, 1.1], "height_from_its_lowest_atom_to_its_highest_A": 6.54, "mean_and_largest_distance_of_an_atom_from_its_crystal's_site_A": [0.07, 0.11], "least_angle_between_its_closest_rows_and_those_of_the_crystal_below_deg": 14}, "upper Cu": {"crystal": "fcc", "surface_cells": 16, "principal_strains_in_the_plane_percent": [-0.6, -0.6], "strain_along_the_normal_percent": 0.4, "least_angle_between_its_closest_rows_and_those_of_the_crystal_below_deg": 14, "orientation": "the lower lead's"}, "atoms_added_to_the_lower_and_the_upper_lead's_perfect_face": [0, 0]}, "resistance": {"by_method": {"r²SCAN": {"specific_resistance_fOhm_m2": 2.4, "conductance_per_fOhm_m2": 0.3031, "perfect_crystal's_ballistic_conductance_per_fOhm_m2": 1.12, "percent_of_channels_reflected": 72.9, "change_in_the_resistance_on_every_other_k_point_percent": 4.1}, "PBEsol": {"specific_resistance_fOhm_m2": 2.28, "conductance_per_fOhm_m2": 0.3145, "perfect_crystal's_ballistic_conductance_per_fOhm_m2": 1.11, "percent_of_channels_reflected": 71.8, "change_in_the_resistance_on_every_other_k_point_percent": 2.7}, "LAK": {"specific_resistance_fOhm_m2": 2.63, "conductance_per_fOhm_m2": 0.2833, "perfect_crystal's_ballistic_conductance_per_fOhm_m2": 1.12, "percent_of_channels_reflected": 74.6, "change_in_the_resistance_on_every_other_k_point_percent": 3.1}}, "range_across_methods_as_percent_of_their_mean": 14.4, "what_it_adds_to_a_via_of_10_by_10_nm_in_r²SCAN_ohm": 24.0}, "adhesion": {"Re | upper Cu": {"work_of_adhesion_J_m2": {"r²SCAN": 3.29, "PBEsol": 3.54, "RPBE": 2.59}, "work_functions_of_the_parted_faces_in_r²SCAN_eV": {"lower half": 4.94, "upper half": 4.87}}}, "other_low_forms": [{"r²SCAN_energy_over_the_given_form_J_m2": 0.007, "r²SCAN_specific_resistance_fOhm_m2": 2.36}], "bonds_and_charges_in_r²SCAN": {"lower Cu | Re": {"spacing_of_the_two_first_layers_A": 2.3, "their_ranges_of_heights_A": [0.24, 0.04], "pairs_of_the_two_materials": {"Cu-Re": {"shortest_A": 2.51, "within_3.32_A": {"per_nm2": 51.4, "mean_A": 2.83}}}, "atoms_at_the_interface": {"lower Cu": {"Cu": {"atoms": 16, "mean_bader_charge_e": -0.02}}, "Re": {"Re": {"atoms": 13, "mean_bader_charge_e": 0.0}}}}, "Re | upper Cu": {"spacing_of_the_two_first_layers_A": 2.3, "their_ranges_of_heights_A": [0.04, 0.25], "pairs_of_the_two_materials": {"Re-Cu": {"shortest_A": 2.51, "within_3.32_A": {"per_nm2": 51.4, "mean_A": 2.83}}}, "atoms_at_the_interface": {"Re": {"Re": {"atoms": 13, "mean_bader_charge_e": 0.0}}, "upper Cu": {"Cu": {"atoms": 16, "mean_bader_charge_e": -0.03}}}}, "the leads' deeper relaxed planes": {"lower Cu": {"Cu": {"atoms": 32, "mean_bader_charge_e": 0.0}}, "upper Cu": {"Cu": {"atoms": 32, "mean_bader_charge_e": 0.0}}}, "net_bader_charge_e_per_nm2": {"lower Cu": -0.5, "Re": 0.9, "upper Cu": -0.5}}, "structure": {"about": "The relaxed slab. Its first 32 atoms and its next 32 are perfect crystal, which the lower and the upper lead continue.", "cell_A": [[10.0573, 0.0, 0.0], [-5.0287, 8.7099, 0.0], [0.0, 0.0, 41.0]], "atoms_A": [["Cu", 5.029, 2.903, 8.573], ["Cu", 3.772, 5.081, 8.573], ["Cu", 2.514, 7.258, 8.573], ["Cu", 6.286, 0.726, 8.573], ["Cu", 7.543, 2.903, 8.573], ["Cu", 6.286, 5.081, 8.573], ["Cu", 5.029, 7.258, 8.573], ["Cu", 8.8, 0.726, 8.573], ["Cu", 0.0, 2.903, 8.573], ["Cu", -1.257, 5.081, 8.573], ["Cu", -2.514, 7.258, 8.573], ["Cu", 1.257, 0.726, 8.573], ["Cu", 2.514, 2.903, 8.573], ["Cu", 1.257, 5.081, 8.573], ["Cu", 0.0, 7.258, 8.573], ["Cu", 3.772, 0.726, 8.573], ["Cu", 3.772, 3.629, 6.5], ["Cu", 2.514, 5.807, 6.5], ["Cu", 1.257, 7.984, 6.5], ["Cu", 5.029, 1.452, 6.5], ["Cu", 6.286, 3.629, 6.5], ["Cu", 5.029, 5.807, 6.5], ["Cu", 3.772, 7.984, 6.5], ["Cu", 7.543, 1.452, 6.5], ["Cu", -1.257, 3.629, 6.5], ["Cu", -2.514, 5.807, 6.5], ["Cu", -3.772, 7.984, 6.5], ["Cu", 0.0, 1.452, 6.5], ["Cu", 1.257, 3.629, 6.5], ["Cu", 0.0, 5.807, 6.5], ["Cu", -1.257, 7.984, 6.5], ["Cu", 2.514, 1.452, 6.5], ["Cu", 3.913, 4.827, 32.134], ["Cu", 2.656, 7.005, 32.134], ["Cu", 6.427, 0.472, 32.134], ["Cu", 5.17, 2.65, 32.134], ["Cu", 6.427, 4.827, 32.134], ["Cu", 5.17, 7.005, 32.134], ["Cu", 8.942, 0.472, 32.134], ["Cu", 7.685, 2.65, 32.134], ["Cu", -1.116, 4.827, 32.134], ["Cu", -2.373, 7.005, 32.134], ["Cu", 1.399, 0.472, 32.134], ["Cu", 0.142, 2.65, 32.134], ["Cu", 1.399, 4.827, 32.134], ["Cu", 0.142, 7.005, 32.134], ["Cu", 3.913, 0.472, 32.134], ["Cu", 2.656, 2.65, 32.134], ["Cu", 5.17, 4.101, 34.207], ["Cu", 3.913, 6.279, 34.207], ["Cu", 2.656, 8.456, 34.207], ["Cu", 6.427, 1.924, 34.207], ["Cu", -2.373, 4.101, 34.207], ["Cu", -3.63, 6.279, 34.207], ["Cu", -4.887, 8.456, 34.207], ["Cu", -1.116, 1.924, 34.207], ["Cu", 0.142, 4.101, 34.207], ["Cu", -1.116, 6.279, 34.207], ["Cu", -2.373, 8.456, 34.207], ["Cu", 1.399, 1.924, 34.207], ["Cu", 2.656, 4.101, 34.207], ["Cu", 1.399, 6.279, 34.207], ["Cu", 0.142, 8.456, 34.207], ["Cu", 3.913, 1.924, 34.207], ["Cu", 8.769, 0.563, 14.797], ["Cu", 7.543, 2.867, 14.847], ["Cu", 6.466, 5.043, 14.801], ["Cu", 5.183, 7.063, 14.78], ["Cu", 1.152, 0.583, 14.642], ["Cu", -0.123, 2.788, 14.808], ["Cu", -1.158, 5.152, 14.814], ["Cu", -2.357, 7.337, 14.657], ["Cu", 3.658, 0.89, 14.697], ["Cu", 2.287, 2.875, 14.821], ["Cu", 1.232, 5.114, 14.882], ["Cu", 0.072, 7.435, 14.824], ["Cu", 6.241, 0.822, 14.816], ["Cu", 4.979, 2.963, 14.817], ["Cu", 3.758, 5.0, 14.86], ["Cu", 2.59, 7.188, 14.864], ["Cu", 7.556, 1.443, 12.739], ["Cu", 6.285, 3.601, 12.738], ["Cu", 5.036, 5.726, 12.723], ["Cu", 3.812, 7.924, 12.729], ["Cu", -0.04, 1.437, 12.675], ["Cu", -1.28, 3.642, 12.744], ["Cu", -2.49, 5.799, 12.69], ["Cu", -3.759, 7.927, 12.63], ["Cu", 2.458, 1.455, 12.652], ["Cu", 1.197, 3.642, 12.739], ["Cu", 0.017, 5.85, 12.743], ["Cu", -1.207, 8.025, 12.649], ["Cu", 5.036, 1.465, 12.702], ["Cu", 3.722, 3.591, 12.748], ["Cu", 2.517, 5.78, 12.762], ["Cu", 1.314, 7.997, 12.743], ["Cu", 6.295, 2.17, 10.642], ["Cu", 5.019, 4.328, 10.648], ["Cu", 3.773, 6.512, 10.651], ["Cu", 7.562, -0.005, 10.652], ["Cu", -1.265, 2.186, 10.637], ["Cu", 7.536, 4.347, 10.642], ["Cu", 6.28, 6.505, 10.619], ["Cu", -0.001, -0.008, 10.623], ["Cu", 1.241, 2.188, 10.623], ["Cu", -0.011, 4.366, 10.653], ["Cu", -1.251, 6.532, 10.632], ["Cu", 2.518, -0.005, 10.611], ["Cu", 3.77, 2.169, 10.635], ["Cu", 2.504, 4.348, 10.658], ["Cu", 1.267, 6.532, 10.657], ["Cu", 5.056, 0.0, 10.625], ["Re", 1.796, 8.366, 17.086], ["Re", 4.465, 7.772, 17.098], ["Re", -2.895, 7.003, 17.087], ["Re", -0.146, 6.301, 17.104], ["Re", 2.58, 5.705, 17.126], ["Re", 5.264, 5.039, 17.084], ["Re", -2.083, 4.329, 17.084], ["Re", 0.683, 3.689, 17.097], ["Re", 3.427, 3.024, 17.094], ["Re", 6.088, 2.333, 17.087], ["Re", 8.77, 1.718, 17.085], ["Re", 1.472, 1.053, 17.088], ["Re", 4.165, 0.27, 17.085], ["Re", 0.263, 7.915, 19.19], ["Re", 2.972, 7.263, 19.206], ["Re", 5.661, 6.596, 19.187], ["Re", -1.691, 5.92, 19.185], ["Re", 1.034, 5.248, 19.208], ["Re", 3.742, 4.575, 19.205], ["Re", 6.438, 3.908, 19.188], ["Re", -0.896, 3.249, 19.191], ["Re", 1.82, 2.572, 19.188], ["Re", 4.52, 1.877, 19.185], ["Re", 7.235, 1.225, 19.189], ["Re", -0.11, 0.574, 19.182], ["Re", -2.448, 8.591, 19.172], ["Re", 1.828, 8.372, 21.521], ["Re", 4.535, 7.695, 21.521], ["Re", -2.833, 7.028, 21.501], ["Re", -0.126, 6.375, 21.516], ["Re", 2.586, 5.701, 21.534], ["Re", 5.277, 5.007, 21.525], ["Re", -2.069, 4.355, 21.517], ["Re", 0.646, 3.704, 21.522], ["Re", 3.347, 3.01, 21.519], ["Re", 6.062, 2.332, 21.515], ["Re", 8.785, 1.673, 21.519], ["Re", 1.425, 1.006, 21.502], ["Re", 4.132, 0.333, 21.498], ["Re", 0.282, 7.987, 23.602], ["Re", 3.032, 7.294, 23.62], ["Re", 5.731, 6.518, 23.609], ["Re", -1.657, 5.921, 23.62], ["Re", 1.004, 5.312, 23.622], ["Re", 3.693, 4.532, 23.619], ["Re", 6.453, 3.861, 23.622], ["Re", -0.919, 3.247, 23.62], ["Re", 1.739, 2.559, 23.614], ["Re", 4.48, 1.89, 23.608], ["Re", 7.248, 1.252, 23.623], ["Re", -0.097, 0.544, 23.624], ["Re", -2.443, 8.584, 23.581], ["Cu", 0.071, 6.836, 25.879], ["Cu", 3.943, 0.446, 25.823], ["Cu", 2.885, 2.676, 25.887], ["Cu", 1.509, 4.655, 26.002], ["Cu", 2.502, 6.912, 26.044], ["Cu", 6.335, 0.397, 25.891], ["Cu", 5.301, 2.765, 25.9], ["Cu", 4.023, 4.959, 26.071], ["Cu", 5.013, 7.197, 25.934], ["Cu", 8.761, 0.508, 25.906], ["Cu", 7.689, 2.692, 25.861], ["Cu", 6.46, 4.998, 25.913], ["Cu", -2.45, 7.086, 25.843], ["Cu", 1.408, 0.555, 25.85], ["Cu", 0.184, 2.59, 25.888], ["Cu", -1.072, 4.742, 25.889], ["Cu", 1.348, 6.237, 28.054], ["Cu", 0.126, 8.415, 27.962], ["Cu", 3.975, 1.913, 27.969], ["Cu", 2.711, 4.098, 28.053], ["Cu", 3.902, 6.333, 28.078], ["Cu", 2.632, 8.46, 28.014], ["Cu", 6.453, 1.909, 27.963], ["Cu", 5.214, 4.115, 28.036], ["Cu", -3.669, 6.341, 27.981], ["Cu", -4.894, 8.538, 27.986], ["Cu", -1.115, 1.951, 27.97], ["Cu", 7.673, 4.112, 27.968], ["Cu", -1.172, 6.269, 27.961], ["Cu", -2.375, 8.486, 27.945], ["Cu", 1.447, 1.964, 27.959], ["Cu", 0.133, 4.089, 28.002], ["Cu", 2.651, 5.558, 30.096], ["Cu", 1.393, 7.73, 30.074], ["Cu", 5.182, 1.187, 30.053], ["Cu", 3.929, 3.366, 30.084], ["Cu", 5.172, 5.561, 30.085], ["Cu", 3.919, 7.758, 30.088], ["Cu", 7.692, 1.205, 30.064], ["Cu", 6.436, 3.366, 30.07], ["Cu", -2.391, 5.559, 30.055], ["Cu", -3.631, 7.752, 30.057], ["Cu", 0.152, 1.225, 30.059], ["Cu", -1.124, 3.383, 30.064], ["Cu", 0.114, 5.553, 30.08], ["Cu", -1.125, 7.732, 30.049], ["Cu", 2.666, 1.206, 30.049], ["Cu", 1.4, 3.385, 30.072]]}, "run_times": ["r²SCAN relaxation of a bulk crystal, in our DFT code (1 atoms): 5 s on 8 vCPUs (AMD EPYC).", "r²SCAN relaxation of a bulk crystal, in our DFT code (2 atoms): 6 s on 16 vCPUs (AMD EPYC).", "r²SCAN relaxation of the bulk crystals on their common plane lattice, in our DFT code (1 atoms): 21 s on 16 vCPUs (AMD EPYC).", "search for the stack's forms with the learned potentials PET-MAD-XS and PET-MAD, 2 runs (212 atoms): 1,133 to 1,228 s each on 16 vCPUs (AMD EPYC, Intel Xeon).", "r²SCAN relaxation of the stack, in our DFT code, 6 runs (210 to 212 atoms): 876 to 3,147 s each on 32 vCPUs (AMD EPYC, Intel Xeon).", "r²SCAN single point of a strained bulk crystal, in our DFT code (1 atoms): 13 s on 16 vCPUs (AMD EPYC).", "r²SCAN single point, in our DFT code, 3 runs (132 to 212 atoms): 89 to 144 s each on one H100.", "r²SCAN relaxation of one of the parted halves, in our DFT code (132 atoms): 236 s on 32 vCPUs (AMD EPYC).", "PBEsol relaxation of a bulk crystal, in our DFT code (1 atoms): 5 s on 8 vCPUs (AMD EPYC).", "PBEsol single point, in our DFT code, 3 runs (80 to 212 atoms): 23 to 70 s each on one H100.", "RPBE relaxation of a bulk crystal, in our DFT code (1 atoms): 5 s on 8 vCPUs (AMD EPYC).", "RPBE single point, in our DFT code, 2 runs (132 to 212 atoms): 53 to 83 s each on one H100.", "r²SCAN relaxation of one of the parted halves, in our DFT code (80 atoms): 160 s on 16 vCPUs (AMD EPYC).", "r²SCAN single point, in our DFT code (80 atoms): 2,325 s on 16 vCPUs (Intel Xeon).", "PBEsol single point, in our DFT code, in which at least one calculation stopped for want of memory: 1,771 s on 16 vCPUs (Intel Xeon).", "RPBE single point, in our DFT code (80 atoms): 934 s on 16 vCPUs (AMD EPYC).", "r²SCAN transmission in our DFT code, 2 runs (372 atoms): 192 to 215 s each on one H100.", "PBEsol transmission in our DFT code (372 atoms): 169 s on one H100.", "LAK transmission in our DFT code (372 atoms): 287 s on one H100."]}